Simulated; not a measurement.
{"property": "core-level binding energies and their shifts (XPS)", "surface": "bare Si(100), with buckled dimers (p(2×2))", "species": "C2H4 (ethylene), adsorbed whole. 2 of its C are each bonded to 1 Si of the surface.", "structure_from": "r²SCAN+rVV10 in our DFT code relaxed it, after a search with a learned potential. It's the lowest structure found in which the adsorbate stays whole, and its reactions, which may lead lower, weren't searched for. In that functional it lies at -2.34 eV from the clean slab and the free adsorbate.", "series": ["Core levels after adsorption of the C2 hydrocarbons on bare Si(100), with buckled dimers (p(2×2)), changing the order of the C–C bond", "Core levels after adsorption of C2H4 on the bare (100) faces of group IV, changing the crystal", "Core levels after adsorption of C2H4 on Si(100), changing how the surface is ended"], "slab": "The slab was cut from the bulk crystal, with 7 atomic layers and an H-capped back. The lowest 2 layers and their H are held. Here its cell has 56 Si, 20 H and 2 C in all, on 1.18 nm², which makes 0.85 of the added species per nm². The p(2×2) buckling stands in for the real face's closely related c(4×2).", "definition": "A binding energy is the energy that takes one electron out of that atom's core shell, with the other electrons relaxed and the nuclei held, as in the main line of an X-ray photoelectron spectrum (XPS). It counts from the clean face's vacuum level, with the substrate's own lines held where they are on the clean face, as spectra are aligned in practice. A measured spectrum counts from the sample's Fermi level, and so lies several eV lower, so it's the distances between the lines here, the substrate's included, that compare with one. A shift is this line less the other, so that a positive one is a higher binding energy. Its initial-state part is the change in the depth of the shell's Kohn–Sham level without a hole, and its final-state part is the rest, which is negative where the hole is better screened. Satellites, multiplets and vibrations are left out.", "method": "Plane-wave PAW DFT in VASP 6.6.1, in r²SCAN, HSE06 and PBEsol, all on that one structure, with a cutoff of 450 eV, real-space projectors, Gaussian smearing of 0.05 eV, a shifted 2×2 mesh, and the Coulomb kernel cut off across the vacuum. The PAW files are Si_GW, H and C. Each energy is the difference of two self-consistent total energies, with and without the hole (ΔSCF). The hole is spherical and has no spin, and the rest of the core is frozen. The runs have no spin. The electron leaves the slab. Our own classical correction turns the thin slab, with a hole in every cell, into a thick solid with one hole. It treats the hole as a charge in a layered dielectric (after Komsa and Pasquarello, Phys. Rev. Lett. 110, 095505, 2013), whose permittivity is the slab's own answer to a field in r²SCAN. With a hole the bands' fillings are held, with few or no empty bands, so VASP's warnings of too few bands and of their order are expected. The energy is minimised until a step gains under 3 meV, or for at most 16 steps (twice, if those still gain over 30), in PBEsol from the ground state's orbitals, and then in each other functional from the last one's. That aims at the state which grows out of the ground state, though where the hole pulls an empty level down, electrons can drift into it. HSE06 took one point of that mesh, plus r²SCAN's change from there to the whole mesh. Charges are Bader's, from critic2, and count the hole's own. They're only a rough guide to a shift, since a hole makes its atom's basin swell, and the border between two atoms of one element moves easily. So a species' gain of Bader electrons overstates what the hole draws from the slab, most of all where its atom is bonded to the surface. A bond here is a distance within about 0.4 Å of the sum of two covalent radii.", "scale": "The calculation gives only differences, so each functional is made to match one measured line of each element, which no shift depends on: C 1s at 290.84 eV in CH4 gas (as given by Wang and Chong, 2025); Si 2p3/2 at 107.1 eV in SiH4 gas (our estimate from the 107.3 eV that Ozaki et al., 2016 give for Si 2p, which we take for the doublet's centre).", "known_errors": "Our lab check was on bare and ended faces of Si, Ge, diamond and SiC, small organic molecules on Si and Ge, and bare III–V faces. r²SCAN missed 31 measured shifts between two lines of one element in one sample by 0.12 eV on average, or 25% of their mean size (HSE06 by 0.12 eV and PBEsol by 0.14 eV), and by 0.6 at most, and had the right sign in 24 of the 25 of 0.2 eV or more. It missed 6 distances between lines of unlike elements by 0.17 eV on average, or 0.06% (HSE06 by 0.16 eV and PBEsol by 0.24 eV), and by 0.3 at most. In a change of those from one species or surface to another it missed by 0.23 eV, or 25% of the changes' mean size. That met our own marks. On the molecules by which we chose the PAW files, r²SCAN's shifts differed on average from those of all-electron PySCF, whose whole core relaxes, by 0.05 eV for C (1%; 10 molecules; 0.03 eV in the final-state part alone) and 0.18 eV for Si (7%; 6 molecules; 0.11 eV in the final-state part alone). In tests on a few insulators and semiconductors, a line moved by 0.03 eV on average and 0.16 at most with the holes twice as far apart, at the same coverage (21 holes, in PBEsol); by 0.03 eV on average and 0.10 at most with a thicker slab (9 holes, in PBEsol); by 0.01 eV on average and 0.08 at most with a finer k-mesh (15 holes, in PBEsol); by 0.03 eV on average and 0.13 at most with a cutoff of 600 eV and exact projectors (9 holes, in r²SCAN). No shift of a surface species from a free molecule was checked against measurements, and such a one also has the error of the face's vacuum level. The lines are for this coverage, and include the field of the species in the other cells. In three PBEsol tests outside metals, a quarter of the coverage moved a line by 0.14 to 0.37 eV, or 14 to 27% of the species' change to the vacuum level. A line also depends on its structure: bonds 0.02 Å shorter moved one molecule's Hf 4f by 0.22 eV.", "substrate": {"about": "Its own lines are of a hole on one atom near the clean slab's middle, which is only 4 Å under its outermost atoms, moved by their initial-state shifts to the mean of that element's atoms there.", "binding_energy_eV": {"Si 2p3/2": {"r²SCAN": 104.24, "HSE06": 104.29, "PBEsol": 104.34}}, "standard_deviation_of_those_atoms'_levels_in_r²SCAN_eV": {"Si": 0.17}, "electronic_permittivity_in_the_slab's_middle_in_r²SCAN": 12.5, "change_of_the_vacuum_level_from_the_clean_face's_in_r²SCAN_eV": -0.4}, "lines": [{"line": "C 1s", "atom": "C1", "which_is": "C in C2H4, bonded to 2 H and C, and to Si of the surface", "atoms_like_it_with_itself": 2, "bond_lengths_ang": {"H": [1.09, 1.09], "C": [1.56], "surface Si": [1.94]}, "height_over_the_clean_face's_outermost_heavy_atom_ang": 1.5, "binding_energy_eV": {"r²SCAN": 288.86, "HSE06": 288.87, "PBEsol": 288.93}, "shifts": [{"from": "free C2H4's C bonded to 2 H and C", "eV": {"r²SCAN": -1.97, "HSE06": -1.98, "PBEsol": -2.0}, "initial-state_part_in_r²SCAN_eV": 0.7, "final-state_part_in_r²SCAN_eV": -2.67}], "in_r²SCAN": {"bader_charge_without_and_with_the_hole_e": [-0.68, -1.33], "species'_gain_of_bader_electrons_with_the_hole": 0.4, "range_of_the_like_atoms'_initial-state_shifts_from_this_one_eV": [0.0, 0.11], "correction_for_the_hole's_images_already_included_eV": 2.58}}, {"line": "Si 2p3/2", "atom": "Si2", "which_is": "surface Si bonded to 3 Si, and to C of the species", "atoms_like_it_with_itself": 2, "bond_lengths_ang": {"Si": [2.35, 2.35, 2.35], "species C": [1.94]}, "height_over_the_clean_face's_outermost_heavy_atom_ang": -0.3, "binding_energy_eV": {"r²SCAN": 104.02, "HSE06": 104.06, "PBEsol": 104.15}, "shifts": [{"from": "the substrate's own line", "eV": {"r²SCAN": -0.22, "HSE06": -0.23, "PBEsol": -0.2}, "initial-state_part_in_r²SCAN_eV": -0.37, "final-state_part_in_r²SCAN_eV": 0.15}], "in_r²SCAN": {"bader_charge_without_and_with_the_hole_e": [0.65, -0.8], "range_of_the_like_atoms'_initial-state_shifts_from_this_one_eV": [0.0, 0.27], "correction_for_the_hole's_images_already_included_eV": 2.31}}], "agreement_of_the_functionals": {"shifts_whose_sign_they_agree_on": 2, "shifts_whose_sign_they_disagree_on": 0, "their_mean_span": "0.03 eV, or 2% of the shifts' mean size"}, "clean_face's_top_atoms'_binding_energies_in_r²SCAN_eV": ["Si bonded to 3 Si, 0.0 Å deep: 103.74", "Si bonded to 4 Si, 1.5 Å deep: 104.27", "Si bonded to 3 Si, 0.7 Å deep: 104.46"], "structure": {"about": "In Å, with z along the outward normal. The atoms with lines are numbered, and the rest of the species and the slab's nearest atoms follow.", "cell_ang": [[10.872, 0.0, 0.0], [0.0, 10.872, 0.0], [0.0, 0.0, 22.0]], "atoms": ["C1 0.00 0.00 0.00", "Si2 0.29 -0.29 -1.89", "C -1.10 1.11 0.01", "H -0.76 2.02 0.51", "H -2.01 0.78 0.51", "H -0.34 -0.92 0.49", "H 0.92 0.33 0.50", "Si -1.37 1.38 -1.88", "Si -0.71 -2.10 -3.00", "Si 2.10 0.72 -3.00", "Si -1.93 -0.77 -4.52", "Si 0.78 1.94 -4.52", "Si -2.37 -3.04 -1.57"]}, "run_times": ["the ground state of a slab in VASP, in PBEsol and then r²SCAN, with its answer to a field (78 atoms): 574 s on 16 vCPUs (AMD EPYC).", "the ground state of a slab in VASP, in PBEsol and then r²SCAN and then HSE06 (78 atoms): 507 s on 16 vCPUs (AMD EPYC).", "a core hole of a slab in VASP, in PBEsol and then r²SCAN, 2 runs (78 atoms): 158 to 190 s each on 16 vCPUs (AMD EPYC, Intel Xeon).", "a core hole of a slab in VASP, in PBEsol and then r²SCAN and then HSE06, 2 runs (78 atoms): 245 to 484 s each on 16 vCPUs (AMD EPYC)."]}